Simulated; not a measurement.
{"material": "amorphous Ge₃₇Sb₁₉Se₄₄", "nominal_atomic_percent": {"Ge": 37.0, "Sb": 19.0, "Se": 44.0}, "how_its_cells_were_made": "A learned potential (a NEP) cooled 6 melts of about 100 atoms (starting temperature 1200 K) at 0.7 K/ps, under 0.3 GPa, and another, PET-MAD, annealed them. VASP, in r²SCAN+rVV10 without spin, then relaxed each glass's atoms and volume at 0 K. The melts were cooled under a load, which was chosen to bring six trial glasses near their measured densities. So fast a quench leaves more disorder than a real glass has, and the composition may really crystallise or unmix.", "cell": "Number 1 of 6. One cell's values scatter about the glass's.", "atoms_in_the_cell": {"Ge": 36, "Sb": 18, "Se": 43}, "structure": {"method": "A learned potential's quench, last relaxed in r²SCAN+rVV10 by our DFT code.", "cubic_cell_side_angstrom": 13.983, "positions_angstrom": {"Ge": [[9.56, 7.48, 9.99], [0.66, 1.55, 3.61], [9.04, 10.23, 2.1], [3.12, 11.81, 2.38], [4.17, 2.96, 4.54], [11.47, 12.45, 3.71], [10.86, 7.84, 3.69], [12.07, 10.42, 10.56], [5.73, 10.06, 7.09], [4.29, 0.89, 10.09], [9.49, 6.68, 13.67], [11.5, 7.98, 0.37], [7.21, 4.66, 3.8], [8.05, 11.73, 9.38], [3.36, 9.35, 4.43], [6.5, 0.73, 11.1], [8.33, 11.18, 4.39], [2.67, 1.75, 11.77], [3.84, 6.96, 7.08], [4.57, 5.82, 12.78], [8.4, 7.16, 5.98], [13.09, 2.62, 6.74], [13.67, 7.45, 13.27], [3.98, 8.93, 10.82], [8.33, 9.45, 10.96], [0.43, 8.65, 6.88], [10.55, 1.3, 8.25], [0.01, 10.71, 13.81], [1.7, 11.91, 12.17], [13.84, 13.15, 3.96], [11.38, 10.44, 0.98], [4.18, 13.26, 0.65], [8.72, 4.54, 0.77], [13.67, 13.85, 9.97], [13.3, 6.74, 9.76], [7.45, 7.64, 12.48]], "Sb": [[1.84, 3.68, 10.11], [5.24, 3.0, 8.58], [13.08, 4.28, 11.02], [7.9, 1.83, 7.51], [9.03, 1.24, 2.38], [11.08, 13.97, 10.61], [9.06, 2.12, 13.57], [3.36, 11.96, 5.09], [3.08, 13.46, 8.24], [1.13, 11.62, 9.48], [3.7, 1.96, 0.28], [0.69, 5.03, 13.31], [12.85, 3.63, 1.12], [5.64, 6.02, 9.03], [1.02, 1.56, 8.41], [6.8, 13.01, 1.5], [2.09, 5.63, 5.45], [13.37, 3.7, 4.39]], "Se": [[3.96, 9.59, 2.14], [6.38, 2.26, 4.29], [11.59, 8.4, 8.98], [3.23, 3.26, 6.73], [5.2, 8.28, 13.15], [3.01, 0.99, 3.82], [8.61, 6.1, 8.29], [0.72, 0.27, 12.19], [0.2, 6.2, 7.61], [6.06, 8.82, 9.31], [3.45, 6.48, 10.51], [7.85, 2.5, 10.09], [8.23, 9.82, 6.47], [4.1, 12.14, 12.5], [7.03, 13.43, 7.72], [10.85, 6.95, 5.81], [11.44, 3.6, 8.13], [6.47, 4.89, 1.42], [1.29, 8.07, 4.47], [6.82, 5.43, 11.72], [10.6, 11.95, 9.0], [2.72, 8.99, 7.85], [11.63, 2.34, 13.19], [10.42, 9.99, 12.29], [1.26, 8.76, 0.51], [0.48, 8.29, 11.15], [0.81, 12.27, 1.77], [12.2, 0.4, 6.65], [3.67, 4.98, 3.4], [5.24, 8.1, 5.38], [12.09, 10.04, 3.5], [7.78, 12.83, 11.63], [6.08, 2.08, 13.1], [10.94, 13.53, 1.62], [6.29, 12.46, 4.05], [0.53, 1.63, 1.25], [8.67, 7.91, 2.76], [7.12, 10.6, 0.71], [9.62, 3.94, 3.0], [9.79, 12.86, 5.31], [10.3, 5.76, 11.55], [0.8, 11.87, 5.72], [12.36, 6.69, 2.31]]}}, "density": {"method": "The volume that VASP's r²SCAN+rVV10 gave after the learned potential's quench.", "known_error": "It was about 4% under the measured density in 32 chalcogenide glasses and films.", "g_per_cm3": 4.98}, "thermal_conductivity": {"method": "Calculated by the harmonic theory of Allen and Feldman, in r²SCAN+rVV10 without spin, by our plane-wave PAW DFT code. That relaxed the cell's atoms again at its volume, to 0.003 eV/Å, and found its force constants by perturbation theory, at 300 eV and Γ. They were interpolated to 4×4×4 wavevectors. The long-ranged forces of the Born charges are left out in this cell, where the filled and empty levels at that k-point, which may be a defect's, lie within 0.5 eV, and the levels there are smeared by 0.05 eV. A mode's diffusivity sums its couplings to the others by the heat flux, and we gave that sum's delta function a Gaussian's standard deviation of 0.41 meV, which is four spacings of the lower half of the modes. The modes have Bose–Einstein statistics, and the structure is frozen at every temperature. Anharmonicity, the long free paths of sound waves, any electrons' heat and a film's interfaces are left out.", "known_error": "It usually reads low, and it failed its check on changes. For about 35 chalcogenide glasses and films at room temperature, it gave a median of about 0.75 of the measured value, and 0.6 to 1.15 for eight in ten. Most bulk selenides read about 0.7, as did Ge₂Sb₂Te₅, the best-measured film, while one laboratory's films and two Te-rich glasses mostly read high. It followed the changes among bulk Ge–Ga–Se glasses, but among like tellurides it did worse than assuming none. Other temperatures are unchecked, and many such glasses soften or crystallise below 600 K.", "at_300_k_w_per_m_k": 0.172, "along_x_y_and_z_at_300_k_w_per_m_k": [0.182, 0.162, 0.172], "by_temperature_w_per_m_k": {"100 K": 0.154, "150 K": 0.164, "200 K": 0.169, "250 K": 0.171, "300 K": 0.172, "400 K": 0.173, "500 K": 0.174, "600 K": 0.174}}, "run_times": ["r²SCAN+rVV10 relaxation, perturbation theory and Allen–Feldman sums in our DFT code (97 atoms): 924 s on 16 vCPUs (AMD EPYC)."]}